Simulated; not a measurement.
{"formula": "BaPd3Sn2", "space_group": "P6/mmm", "property": "relaxed structure and formation energy", "method": {"name": "r²SCAN", "program": "dft", "known_error": "On alloys and other crystals with few anions or none in our tests, it missed measured formation enthalpies by 0.05 eV per atom and volumes by 1.5% on average. Its competing phases and elements may have used any of our builds. Put on one zero, their energies agreed within 0.13 meV per atom in nine of ten, but about one magnetic run in fifty ended in another state."}, "notes": ["A learned potential took the relaxation's first steps, and DFT finished it. No distortion of lower symmetry was looked for, except any that an order of spins or orbitals brings, so the crystal may be unstable against one.", "The values with spin–orbit coupling rest on a further run, with no atom moved. All the others leave it out.", "The hull is built from a list of measured and predicted phases of these elements, in the same method. Most of those were relaxed by a learned potential and then loosely by DFT, which in a few left the potential's cell as it was.", "In our tests the cohesive energies of 22 transition metals missed by 0.4 eV per atom on average, and a compound carries its elements' errors in proportion.", "The states at the Fermi level are averaged over about 0.1 eV.", "The formation energy is relative to bcc Ba, fcc Pd (ferromagnetic in r²SCAN, unlike the real metal; the moments lower that metal by about 10 meV per Pd atom) and grey Sn.", "Our list of phases has no other structure of this formula, so none was compared.", "r²SCAN puts grey tin, the reference for Sn, about 0.1 eV per atom too far below white tin, the metal (against the real difference in Mehl et al., arXiv:2010.07168). So a metal's formation energy can be about 0.1 eV too high for each Sn atom, as our fit to measured intermetallics also finds, with a wide scatter. That changes its energy above the hull only where elemental Sn is a competing phase."], "values": {"formation_energy_eV_per_atom": -0.646, "energy_above_hull_meV_per_atom": 53, "cohesive_energy_eV_per_atom": 4.12, "band_gap_eV": 0.0, "states_at_fermi_level_per_eV_per_atom": 0.64, "unenhanced_sommerfeld_coefficient_mJ_per_K2_per_mol_of_atoms": 1.51, "density_g_per_cm3": 8.49, "volume_Å3_per_atom": 22.63, "magnetic_order": "none", "formation_energy_with_spin_orbit_eV_per_atom": -0.642, "band_gap_with_spin_orbit_eV": 0.0, "states_at_fermi_level_with_spin_orbit_per_eV_per_atom": 0.64, "dimensions_of_bonding": 3, "is_polar": false, "nearest_neighbours_Å": {"Pd–Sn": 2.72, "Ba–Sn": 3.57}, "neighbours": {"Ba": "6 Sn at 3.57 Å, 12 Pd at 3.71 Å and 2 Ba at 4.10 Å", "Pd": "4 Sn at 2.72 Å, 4 Pd at 3.09 Å and 4 Ba at 3.71 Å", "Sn": "6 Pd at 2.72 Å, 3 Ba at 3.57 Å and 3 Sn at 3.57 Å"}, "lowest_mixture_of_other_formulas": [{"formula": "BaPd4Sn2", "space_group": "I4/mcm", "share_of_atoms": 0.583, "formation_energy_eV_per_atom": -0.66, "structure_is_from": "Alexandria"}, {"formula": "BaPd2Sn2", "space_group": "P2_1/m", "share_of_atoms": 0.417, "formation_energy_eV_per_atom": -0.752, "structure_is_from": "OQMD"}], "energy_above_that_mixture_meV_per_atom": 53}, "structure": {"cell": {"a": 6.183, "c": 4.101}, "sites": [["Ba", "1a", 0, 0, 0], ["Pd", "3g", 0.5, 0, 0.5], ["Sn", "2c", "1/3", "2/3", 0]], "relaxed_in": "r²SCAN", "before_relaxation": {"source": "a calculated one from the Alexandria database", "space_group": "P6/mmm", "cell": {"a": 6.196, "c": 4.178}, "sites": [["Ba", "1a", 0, 0, 0], ["Pd", "3g", 0.5, 0, 0.5], ["Sn", "2c", "1/3", "2/3", 0]]}}, "notes_on_the_results": {"notes": ["The relaxed crystal is itself among the listed phases, one from Alexandria.", "No lower state came from starting with parallel spins."]}, "run_times": {"relaxation_and_ground_state": ["The learned potential PET-MAD, first guess at the structure, which DFT may not use (6 atoms): 14 s on 4 vCPUs (Intel Xeon).", "r²SCAN single point, 5 runs (6 atoms): from 9 s (324 k-points, light settings) to 15 s (768 k-points) on 4 vCPUs (Intel Xeon), summing to 62 s.", "r²SCAN relaxation (6 atoms, 324 k-points, 5 steps): 18 s on 4 vCPUs (Intel Xeon).", "r²SCAN relaxation (6 atoms, 768 k-points, 5 steps): 8 s on 16 vCPUs (AMD EPYC).", "r²SCAN single point with band energies (6 atoms, 490 k-points, bands at 164 k-points): 21 s on 4 vCPUs (Intel Xeon).", "r²SCAN single point with density of states (6 atoms, 175 k-points, 1,400-point k-mesh for the density of states): 14 s on 4 vCPUs (Intel Xeon).", "r²SCAN+SOC single point with density of states (6 atoms, 175 k-points, 1,400-point k-mesh for the density of states): 12 s on 16 vCPUs (AMD EPYC).", "Together these used 14 vCPU-minutes."]}}